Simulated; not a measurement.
{"formula": "Tl2GeF4", "space_group": "Fmm2", "property": "refractive index and optical absorption", "method": {"name": "r²SCAN by independent particles, moved to HSE06's gap, without excitons, local fields, phonons or spin–orbit coupling", "program": "dft", "known_error": "In our tests on 54 crystals with direct gaps over 1.2 eV, it missed the refractive index measured below the gap by 3% on average, while Abbe numbers were about a quarter too high, and absorption near the edge was often only half the measured."}, "notes": ["If p, d or f levels of Tl form a band edge, spin–orbit coupling mixes them, which can shrink the spread between polarisations.", "The onsets share the error of HSE06's gap. In our tests on ten halides of Tl or Pb, HSE06 without spin–orbit coupling missed the measured gap by 0.3 eV on average, either way.", "In our tests on five halides of Tl or Pb, HSE06's gap with the coupling was 0.4 to 1.0 eV narrower than the measured one.", "Coordinates of k are in the reciprocal axes of the conventional cell.", "The remaining notes are on the crystal's structure and ground state.", "Without spin–orbit coupling, the gap in r²SCAN of a halide of Tl or Pb is typically about 10% too narrow.", "With spin–orbit coupling a gap in r²SCAN is usually too narrow, so it needn't be nearer the real one than the gap without."], "caution": "Some of these results are doubtful; see the notes after them.", "values": {"refractive_index_at_long_wavelengths": 1.79, "electronic_permittivity": 3.19, "refractive_index_at_589_nm": 1.84, "refractive_index_at_589_nm_by_polarisation": {"along a": 1.86, "along b": 1.86, "along c": 1.79}, "birefringence_at_long_wavelengths": 0.057, "birefringence_at_589_nm": 0.072, "abbe_number": 19, "onset_of_direct_absorption_at_1_per_μm_eV": 3.92, "onset_above_band_gap_eV": 0.4, "onset_of_direct_absorption_at_10_per_μm_eV": 4.41, "direct_absorption_at_589_nm_per_μm": 0, "efficiency_of_an_ideal_solar_cell_0.5_μm_thick_by_direct_absorption_percent": 0.1}, "structure": {"cell": {"a": 7.805, "b": 9.978, "c": 8.16}, "sites": [["Tl", "8b", 0.25, 0.25, 0], ["Ge", "4a", 0, 0, 0.2293], ["F", "8c", 0, 0.2053, 0.2797], ["F", "8d", 0.1764, 0, 0.3793]], "relaxed_in": "r²SCAN", "starting_structure": "a calculated one from the Alexandria database"}, "ground_state": {"method": "r²SCAN", "program": "dft", "energy_above_hull_meV_per_atom": 96, "magnetic_order": "none"}, "notes_on_the_results": {"notes": ["Every transition is moved up by 0.61 eV, which makes the least direct gap 3.92 eV, as in HSE06. The band gap in HSE06 is 3.52 eV, and without phonons nothing is absorbed between the two.", "The transition across r²SCAN's least direct gap, at a point near k = (0, 0, 0.83), is allowed: its Kane energy 2|p|²/m is 1.19 eV, as a mean over polarisations (0.00 along a, 3.6 along b and 0.00 along c).", "Some polarisation reaches 1 per μm at 3.92 eV, and at 4.22 eV all of them do, a spread of 0.30 eV. By axis, it is first reached at 4.15 eV along a, 3.92 eV along b and 4.22 eV along c.", "Up to 11 eV, the mean ε₂, smoothed by 0.1 eV, has peaks of 3.3 at 5.1 eV, 3.5 at 6.3 eV and 3.5 at 7.5 eV.", "Spin–orbit coupling, which is left out, narrows the least direct gap by 0.25 eV, and may move the onsets by as much."]}, "run_times": {"this_property": ["HSE06 single point with band energies (7 atoms, 4×4×4 k-mesh, bands at 3 k-points): 15 s on 16 vCPUs (Intel Xeon).", "r²SCAN single point with independent-particle optics (7 atoms, 5×5×5 k-mesh, 65 bands, k·p interpolation between the k-points): 29 s on 4 vCPUs (Intel Xeon).", "r²SCAN single point with independent-particle optics (7 atoms, 5×5×5 k-mesh, 1 k-point for the optics, 15 empty bands): 14 s on 4 vCPUs (Intel Xeon).", "Together these used 6.9 vCPU-minutes."]}}